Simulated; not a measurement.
{"formula": "CsYMnBr6", "space_group": "P312", "property": "band gap", "method": {"name": "HSE06, without phonons or spin–orbit coupling", "program": "dft"}, "notes": ["The least direct gap is taken within one spin.", "HSE06's band edges were sought on its k-mesh, at points where the ground state's bands lie at or near their edges, and where its own levels pointed to a narrower gap. So a place that symmetry doesn't fix is usually taken from those bands, and is only rough.", "Excitations within a partly filled d shell can absorb light far below this gap.", "Coordinates of k are in the reciprocal axes of the conventional cell.", "The remaining notes are on the crystal's structure and ground state.", "r²SCAN+U+rVV10 can choose the wrong magnetic order, or give one to a crystal that really has none."], "caution": "The crystal's structure or ground state is in some doubt; see the notes after the results.", "structure": {"cell": {"a": 7.061, "c": 8.051}, "sites": [["Cs", "1a", 0, 0, 0], ["Y", "1d", "1/3", "2/3", 0.5], ["Mn", "1f", "2/3", "1/3", 0.5], ["Br", "6l", 0.3731, 0.0101, 0.3029]], "relaxed_in": "r²SCAN+U+rVV10 (U = 1.7 eV on Mn)", "starting_structure": "a calculated one from the Alexandria database"}, "values": {"band_gap_eV": 4.82, "gap_type": "indirect, but nearly direct", "valence_top_at": "near k = (0, 0, 0.14)", "conduction_bottom_at": "Γ", "least_direct_gap_eV": 4.83, "least_direct_gap_at": "near k = (0, 0, 0.03)", "sizes_of_the_largest_moments_within_atomic_spheres_μB": {"Mn": 4.57}}, "ground_state": {"method": "r²SCAN+U+rVV10", "program": "dft", "energy_above_hull_meV_per_atom": 43, "band_gap_eV": 4.06, "magnetic_order": "ferromagnetic", "kind_of_order_is_decided_in_this_method": false}, "notes_on_the_results": {"notes": ["At their nearest, the two edges' k-points lie 0.11 Å⁻¹ apart.", "Both edges belong to the majority spin.", "The remaining notes are on the crystal's structure and ground state.", "The magnetic order is undecided, since the lowest states are too close to rank with confidence. The spins lie 7.1 Å or more apart and hardly couple, so they would be paramagnetic at all but the lowest temperatures.", "The gap depends on the order: in r²SCAN+U+rVV10 and on the same k-points, another state, with opposed spins and no net moment, has a gap that is 0.13 eV wider."], "on_the_method": {"known_error": "We have no test on such salts of divalent manganese, and in our tests on ten ionic halides without moments, to which it gave 4 to 6 eV, HSE06 was 1.1 to 2.6 eV narrower than the measured band gap."}}, "run_times": {"this_property": ["HSE06 single point with band energies (9 atoms, 3×3×3 k-mesh, bands at 8 k-points, spin-polarised): 80 s on 16 vCPUs (Intel Xeon)."]}}